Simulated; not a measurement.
{"formula": "Cs2PaI5Cl", "space_group": "I4mm", "property": "orbital make-up of the electronic states", "method": {"name": "r²SCAN+rVV10, with Löwdin's projections of the states", "program": "our DFT code", "known_error": "In our tests on 61 crystals, our DFT code and VASP agreed within 0.05 eV on a centre and 1 point on a share nine times in ten, but another choice of orbitals often changes a share by 10 to 60% of itself, and typically moves a centre by 0.1 eV, or by 0.3 for an early metal's d and 0.7 for a metal's p."}, "notes": ["Our DFT code projects the states on free atoms' orbitals, made orthogonal by Löwdin's method, and our own script averages over energy, so counts and shares are approximate.", "A shell's centre is the mean energy of the middle 80% of its filled states, over all its element's atoms, and its marks are the means around their 10% and 90% points. Its count includes its share of the bonds, so a formally empty shell has one too.", "Energies are from the valence-band top, and states are counted down to −12 eV, or −17 for Cs 5p, Pa 6d, I 5p and Cl 3p. A shell may have gaps between its marks, so its centre is a mean and needn't be a level. Weight in a distant band can pull a mark far out, and the centre too.", "In reality the 5f states of Pa are much changed by spin–orbit coupling and by correlation, which are left out, so their figures are only a rough guide.", "The shares of the highest filled and the lowest empty state are means over any states that are degenerate with them. Those within 0.3 eV can differ, since a flatter band nearby can outweigh that state.", "The rest of the states lies in shells that aren't named, such as most elements' outer s, or in no orbital, as between the atoms. Most metals' empty p shells aren't projected on, so their neighbours' counts and shares take in part of that weight.", "The empty d shell of Cs isn't projected on, so the other atoms' shares take in part of that weight.", "The d shell of Pa is wide enough to take in part of the neighbours' states, so its weight in the filled states can be too high.", "These states are calculated without spin–orbit coupling, which would split Cs 5p and I 5p.", "The remaining notes are on the crystal's structure and ground state.", "Few compounds of Pa have been made, so a missing competing phase is likelier than usual.", "A partly filled 5f shell has several states in r²SCAN, and a calculation can end in one that is up to 0.1 eV per atom above the lowest, with another gap and another ranking of the magnetic orders.", "r²SCAN puts the filled 5f levels of protactinium too high and the empty ones too low, so the real gap may be much wider than r²SCAN's, as it was by 1.5 to 2 eV in our tests of three dioxides.", "With spin–orbit coupling a gap in r²SCAN+rVV10 is usually too narrow, so it needn't be nearer the real one than the gap without.", "r²SCAN+rVV10 can choose the wrong magnetic order, or give one to a crystal that really has none."], "caution": "The crystal's structure or ground state is in some doubt; see the notes after the results.", "values": {"filled_shells": {"Cs 5p": {"electrons_per_atom": 6.0, "centre_eV": -8.97, "lower_mark_eV": -9.0, "upper_mark_eV": -8.9}, "Pa 6d": {"electrons_per_atom": 2.4, "centre_eV": null, "lower_mark_eV": null, "upper_mark_eV": -2.7}, "Pa 5f": {"electrons_per_atom": 1.9, "centre_eV": -1.04, "lower_mark_eV": -3.0, "upper_mark_eV": 0.0}, "I 5p": {"electrons_per_atom": 5.3, "centre_eV": -2.75, "lower_mark_eV": -3.8, "upper_mark_eV": -1.9}, "Cl 3p": {"electrons_per_atom": 5.4, "centre_eV": -4.11, "lower_mark_eV": -4.7, "upper_mark_eV": -3.0}}, "shares_within_0.3_eV_of_the_valence_band_top_percent": {"Pa 5f": 100}, "shares_within_0.3_eV_of_the_conduction_band_bottom_percent": {"Pa 5f": 85, "I 5p": 10, "Cl 3p": 2, "Pa 6d": 1, "the rest": 3}, "shares_of_the_highest_filled_state_percent": {"Pa 5f": 100}, "shares_of_the_lowest_empty_state_percent": {"Pa 5f": 87, "I 5p": 8, "Cl 3p": 1, "the rest": 3}}, "structure": {"cell": {"a": 8.409, "c": 11.375}, "sites": [["Cs", "4b", 0, 0.5, 0], ["Pa", "2a", 0, 0, 0.2431], ["I", "2a", 0, 0, 0.5079], ["I", "8c", 0.255, 0.255, 0.2516], ["Cl", "2a", 0, 0, 0.0143]], "relaxed_in": "r²SCAN+rVV10", "starting_structure": "a calculated one from the Alexandria database"}, "ground_state": {"method": "r²SCAN+rVV10", "program": "our DFT code", "energy_above_hull_meV_per_atom": 10, "magnetic_order": "antiferromagnetic", "kind_of_order_is_decided_in_this_method": false}, "notes_on_the_results": {"notes": ["Part of Pa 6d lies far down, among the s bands, which pull its lower mark down to −13.3 eV, and can pull its centre too, which comes out at −4.87 eV, so neither is given as a value.", "The highest energy at which Cs 5p holds most of the states is −8.88 eV, and the next band begins 3.95 eV above that.", "The remaining notes are on the crystal's structure and ground state.", "The ground state's moments on protactinium are the spins alone, without the orbital moments that spin–orbit coupling brings. The real moments on protactinium, and their order, may be quite different, or they may vanish.", "The magnetic order is undecided, since the lowest states are too close to rank with confidence. The spins lie 8.2 Å or more apart and hardly couple, so they would be paramagnetic at all but the lowest temperatures.", "The gap depends on the order: in r²SCAN+rVV10 and on the same k-points, another state, with a net moment of 1.0 μB per formula unit, has a gap that is 0.07 eV narrower."]}, "run_times": {"this_property": ["Our DFT code, r²SCAN+rVV10 single point with density of states (18 atoms, 3×3×3 k-mesh, 245-point k-mesh for the density of states, spin-polarised): 4.2 min on 16 vCPUs (Intel Xeon)."]}}